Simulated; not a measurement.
{"formula": "Y2Co2Al", "space_group": "Immm", "property": "relaxed structure and formation energy", "method": {"name": "r²SCAN", "program": "dft", "known_error": "On magnetic metals in our tests, it missed measured formation enthalpies by 0.08 eV per atom and volumes by 2% on average. Its competing phases and elements may have used any of our builds. Put on one zero, their energies agreed within 0.13 meV per atom in nine of ten, but about one magnetic run in fifty ended in another state."}, "notes": ["A learned potential took the relaxation's first steps, and DFT finished it. No distortion of lower symmetry was looked for, except any that an order of spins or orbitals brings, so the crystal may be unstable against one.", "The hull is built from a list of measured and predicted phases of these elements, in the same method. Most of those were relaxed by a learned potential and then loosely by DFT, which in a few left the potential's cell as it was.", "In our tests the cohesive energies of 22 transition metals missed by 0.4 eV per atom on average, and a compound carries its elements' errors in proportion.", "The states at the Fermi level are averaged over about 0.1 eV.", "The formation energy is relative to hcp Y (ferromagnetic in r²SCAN, unlike the real metal; the moments lower that metal by about 40 meV per Y atom), ferromagnetic fcc Co (lower in r²SCAN than its usual form) and fcc Al.", "Our list of phases has no other structure of this formula, so none was compared.", "r²SCAN puts the magnetic metals Cr, Fe and Co too low in energy beside many of their compounds, so one that has been made can seem unstable, most of all where that element is among its competing phases. In our tests, the formation energies of CoSb, Co₂P, Zr₂Co, HfCo₂, FeGe, FeSi and Cr₃Si lay about 0.1 to 0.2 eV per atom above measured ones, but those of Pt's alloys with Cr or Fe (CrPt₃, FePt, FePt₃ and Fe₃Pt) lay about as far below.", "r²SCAN can give a metal moments that are too large, or that the real one lacks, and can choose the wrong order."], "caution": "Some of these results are doubtful; see the notes after them.", "structure": {"cell": {"a": 4.267, "b": 5.098, "c": 8.788}, "sites": [["Y", "4i", 0, 0, 0.3042], ["Co", "4g", 0, 0.2652, 0], ["Al", "2b", 0, 0.5, 0.5]], "relaxed_in": "r²SCAN", "before_relaxation": {"source": "a calculated one, made by putting other elements into a structure from the Materials Project or the Crystallography Open Database and relaxing it with the learned potential PET-OMat", "space_group": "Immm", "cell": {"a": 4.005, "b": 5.476, "c": 8.46}, "sites": [["Y", "4i", 0, 0, 0.2978], ["Co", "4g", 0, 0.2754, 0], ["Al", "2b", 0, 0.5, 0.5]]}}, "values": {"formation_energy_eV_per_atom": -0.271, "energy_above_hull_meV_per_atom": 8, "cohesive_energy_eV_per_atom": 4.53, "band_gap_eV": 0.0, "states_at_fermi_level_per_eV_per_atom": 0.42, "unenhanced_sommerfeld_coefficient_mJ_per_K2_per_mol_of_atoms": 0.99, "density_g_per_cm3": 5.6, "volume_Å3_per_atom": 19.12, "magnetic_order": "ferromagnetic", "kind_of_order_is_decided_in_this_method": false, "net_moment_μB_per_formula_unit": 2.29, "dimensions_of_bonding": 3, "is_polar": false, "nearest_neighbours_Å": {"Co–Co": 2.39, "Co–Al": 2.53, "Y–Co": 2.99}, "neighbours": {"Y": "6 Co (4 at 2.99 and 2 at 3.00 Å), 4 Al (2 at 3.08 and 2 at 3.42 Å) and 5 Y (1 at 3.44 and 4 at 3.46 Å)", "Co": "2 Co at 2.39 and 2.70 Å, 2 Al at 2.53 Å and 6 Y (4 at 2.99 and 2 at 3.00 Å)", "Al": "4 Co at 2.53 Å and 8 Y (4 at 3.08 and 4 at 3.42 Å) [icosahedron]"}, "lowest_mixture_of_other_formulas": [{"formula": "Y7Co6Al7", "space_group": "P4/mbm", "share_of_atoms": 0.396, "formation_energy_eV_per_atom": -0.397, "structure_is_by_analogy": true}, {"formula": "Y3Co8", "space_group": "Im-3m", "share_of_atoms": 0.358, "formation_energy_eV_per_atom": -0.14, "structure_is_by_analogy": true}, {"formula": "Y8CoAl3", "space_group": "P6_3mc", "share_of_atoms": 0.245, "formation_energy_eV_per_atom": -0.295, "structure_is_by_analogy": true}], "energy_above_that_mixture_meV_per_atom": 8}, "notes_on_the_results": {"notes": ["The magnetic order is undecided, since the lowest states are too close to rank with confidence."]}, "run_times": {"relaxation_and_ground_state": ["r²SCAN single point, 15 runs: from 8 s (5 atoms, 128 k-points, spin-polarised) to 2.7 min (10 atoms, 486 k-points, spin-polarised) on 4 vCPUs, summing to 7.7 min.", "r²SCAN single point, 7 runs (spin-polarised, light settings): from 9 s (10 atoms, 288 k-points) to 28 s (20 atoms, 256 k-points) on 16 vCPUs (AMD EPYC), summing to 96 s.", "r²SCAN relaxation, 4 runs: from 10 s (5 atoms, 432 k-points, 7 steps) to 70 s (5 atoms, 576 k-points, spin-polarised, 9 steps) on 4 vCPUs, summing to 3.0 min.", "r²SCAN relaxation (10 atoms, 216 k-points, spin-polarised, 8 steps): 19 s on 16 vCPUs (AMD EPYC).", "r²SCAN relaxation (10 atoms, 240 k-points, spin-polarised, 7 steps): 4 s on one H100 GPU.", "r²SCAN relaxation, 2 runs (5 atoms, 432 k-points, spin-polarised, 10 steps): 7.9 to 10 min each on 4 vCPUs (Intel Xeon 6975P-C).", "r²SCAN single point (10 atoms, 288 k-points, spin-polarised, light settings): 3.4 min on 4 vCPUs (Intel Xeon 6975P-C).", "r²SCAN single point with band energies (5 atoms, 960 k-points, bands at 369 k-points, spin-polarised): 76 s on 4 vCPUs (Intel Xeon).", "Together these used 2.7 vCPU-hours and 4 s of an H100."]}}